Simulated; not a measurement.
{"formula": "VS2", "space_group": "P-6m2", "property": "effective masses", "method": {"name": "r²SCAN+rVV10 without spin–orbit coupling or phonons, as the bare bands' conductivity masses, averaged over each edge's carriers at 300 K", "program": "The DFT code and BoltzTraP2 26.3.1", "known_error": "We have no test on magnets, whose masses depend strongly on the functional."}, "notes": ["A carrier's mass is the harmonic mean over directions.", "The distance to the next band is the least at one k-point, among the states within 0.1 eV of the edge.", "The moments are held in their order, which a real crystal may have lost at 300 K. Another order, even of nearly the same energy, can halve or double a heavy mass.", "Values are capped at 50 mₑ. A heavier mass is only rough, and the interpolation's noise can make it far too light.", "The remaining notes are on the crystal's structure and ground state.", "Without a U, the gap in r²SCAN+rVV10 of a compound with moments on an open d shell can be several times too narrow.", "r²SCAN+rVV10 can choose the wrong magnetic order, or give one to a crystal that really has none."], "caution": "Some of these results are doubtful; see the notes after them.", "structure": {"cell": {"a": 3.171, "c": 6.604}, "sites": [["V", "1a", 0, 0, 0], ["S", "2h", "1/3", "2/3", 0.2244]], "relaxed_in": "r²SCAN+rVV10", "starting_structure": "a calculated one from the Alexandria database"}, "values": {"electron_mass_mₑ": 1.8, "electron_masses_by_direction_mₑ": {"in the ab plane": 1.2, "along c": "over 50"}, "electron_density_of_states_mass_mₑ": 7.6, "effective_density_of_conduction_states_at_300_K_per_cm3": 5.2e+20, "distance_to_the_next_conduction_band_of_its_spin_eV": 0.6, "hole_mass_mₑ": 1.5, "hole_masses_by_direction_mₑ": {"in the ab plane": 2.5, "along c": 0.82}, "hole_density_of_states_mass_mₑ": 1.8, "effective_density_of_valence_states_at_300_K_per_cm3": 6.1e+19, "distance_to_the_next_valence_band_of_its_spin_eV": 0.74}, "ground_state": {"method": "r²SCAN+rVV10", "program": "dft", "energy_above_hull_meV_per_atom": 35, "magnetic_order": "antiferromagnetic"}, "notes_on_the_results": {"notes": ["Electrons: 1.24 mₑ in the ab plane and 85 along c, with a harmonic mean of 1.85. Their density-of-states mass, with all bands and valleys, is 7.56 mₑ. At the edge's own wavevector, the next band of its spin lies 0.85 eV higher. Among the states within 0.1 eV of the edge, that vertical distance falls to about 0.60 eV.", "The gap of these bands, 0.31 eV, is well under HSE06's, 0.93, but HSE06 can overstate the gaps of such compounds, so either may be the nearer.", "The real crystal may be a metal, without these band edges.", "The magnetic cell is twice as large as the crystal's primitive cell. That folds the bands, so the next band can be the same one, brought from another wavevector.", "The remaining notes are on the crystal's structure and ground state.", "Another structure of this formula, one from the Materials Project in space group P6_3/mmc, lies 21 meV per atom below the crystal."]}, "run_times": {"this_property": ["r²SCAN+rVV10 single point with band energies, 6 runs (6 atoms, 2,205 k-points, spin-polarised): from 11 s (bands at 10 k-points) to 21 s (bands at 320 k-points) on 16 vCPUs (AMD EPYC), summing to 92 s.", "BoltzTraP2, band interpolation and Boltzmann transport (6 atoms, 6 bands, 199 irreducible k-points): 10 s on 4 vCPUs (AMD EPYC).", "Together these used 25 vCPU-minutes."]}}